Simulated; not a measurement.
{"formula": "Ni5CoSe8", "space_group": "F-43m", "property": "magnetic ground state among collinear orders", "method": {"name": "r²SCAN", "program": "dft", "known_error": "On metals of V to Ni other than oxides and halides in our tests, it told rightly whether a magnet has a net moment or is an antiferromagnet in 82 of 96, made strong magnets' net moments 14% too large on average, and gave moments to 13 of 22 that have no magnetic order. Its competing phases and elements may have used any of our builds. Put on one zero, their energies agreed within 0.13 meV per atom in nine of ten, but about one magnetic run in fifty ended in another state."}, "notes": ["The moments are spins alone, and a site's is that within a sphere whose radius is about 0.4 of its atom's shortest bond.", "A label such as Ni1 counts that element's sites, in the structure's order.", "Moments that are too large can reverse the polarisation's sign, as they do in iron.", "In our tests r²SCAN made most magnetic metals' net moments too large, a few by over half. A weak moment can be several times too large, and even a large one may not be real.", "Without a U, r²SCAN can turn an insulating sulfide or selenide with moments into a metal, as r²SCAN did GaV₄S₈ in our tests, though most such metals had no gap in HSE06 either."], "caution": "Some of these results are doubtful; see the notes after them.", "structure": {"cell": {"a": 10.001}, "sites": [["Ni", "4a", 0, 0, 0], ["Ni", "16e", 0.6254, 0.6254, 0.6254], ["Co", "4c", 0.25, 0.25, 0.25], ["Se", "16e", 0.3833, 0.3833, 0.3833], ["Se", "16e", 0.8669, 0.8669, 0.8669]], "relaxed_in": "r²SCAN", "starting_structure": "a calculated one from the Alexandria database"}, "values": {"magnetic_order": "ferrimagnetic", "kind_of_order_is_decided_in_this_method": true, "net_moment_μB_per_formula_unit": 0.23, "magnetisation_T": 0.011, "site_moments_μB": {"Ni1": 0.61, "Ni2": -0.63, "Co": 1.84, "Se2": 0.03}, "spin_polarisation_at_fermi_level_percent": -54, "list_of_orders": [{"order": "parallel spins on Ni1 and Co with Ni2 opposed", "energy_meV_per_magnetic_atom": 0}, {"order": "spins opposed in half of the Co–Co pairs at 7.07 Å (0.3 to 0.6 μB on only 4/5 of the Ni)", "energy_meV_per_magnetic_atom": 29}, {"order": "spins opposed in 2/3 of the Co–Co pairs at 7.07 Å (0.3 μB on only 4/5 of the Ni)", "energy_meV_per_magnetic_atom": 44}, {"order": "no moments", "energy_meV_per_magnetic_atom": 78}]}, "ground_state": {"method": "r²SCAN", "program": "dft", "energy_above_hull_meV_per_atom": 13}, "notes_on_the_results": {"notes": ["By their coarse meshes of k-points, the list's energies can be several meV off.", "The polarisation is averaged over about 0.1 eV, and is negative since it favours the minority spin.", "The crystal lies 13 meV per atom above another structure of this formula, one from our own calculations in space group R-3m.", "Spins are parallel out to 3.55 Å, and opposed in all of the Ni1–Ni2 pairs at 4.14 Å and in all of the Co–Ni2 pairs at 4.15 Å.", "This is the lowest state found from 26 collinear starts. The list's distances and energies, per Ni or Co atom, are from rougher runs with fewer k-points, on the structure relaxed from parallel spins. With the two compared states relaxed and with the full k-points, the best other state whose large spins aren't parallel lies 29 meV per Ni or Co atom higher."]}}